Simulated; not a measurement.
{"formula": "Cs3BaCa2H9", "space_group": "P-3m1", "property": "effective masses", "method": {"name": "r²SCAN without spin–orbit coupling or phonons, as the bare bands' conductivity masses, averaged over each edge's carriers at 300 K", "program": "The DFT code and BoltzTraP2 26.3.1", "known_error": "In our tests against HSE06 with spin–orbit coupling, r²SCAN's mean masses were 8% off for the electrons of 12 semiconductors and 13% off for the holes of nine, which were mostly too light."}, "notes": ["A carrier's mass is the harmonic mean over directions.", "The distance to the next band is the least at one k-point, among the states within 0.1 eV of the edge.", "The remaining notes are on the crystal's structure and ground state.", "The gap in r²SCAN is typically 20 to 30% too narrow, by our tests."], "structure": {"cell": {"a": 6.739, "c": 8.31}, "sites": [["Cs", "1a", 0, 0, 0], ["Cs", "2d", "1/3", "2/3", 0.3266], ["Ba", "1b", 0, 0, 0.5], ["Ca", "2d", "1/3", "2/3", 0.8454], ["H", "3e", 0.5, 0, 0], ["H", "6i", 0.1776, 0.8224, 0.6848]], "relaxed_in": "r²SCAN", "starting_structure": "a calculated one from the Alexandria database"}, "values": {"electron_mass_mₑ": 0.51, "electron_density_of_states_mass_mₑ": 1.0, "effective_density_of_conduction_states_at_300_K_per_cm3": 2.6e+19, "conduction_bottom_at": "M", "distance_to_the_next_conduction_band_eV": 0.87, "hole_mass_mₑ": 1.6, "hole_masses_by_direction_mₑ": {"in the ab plane": 1.4, "along c": 2.2}, "hole_density_of_states_mass_mₑ": 3.8, "effective_density_of_valence_states_at_300_K_per_cm3": 1.9e+20, "valence_top_at": "M", "distance_to_the_next_valence_band_eV": 0.0}, "ground_state": {"method": "r²SCAN", "program": "dft", "energy_above_hull_meV_per_atom": 33, "magnetic_order": "none"}, "run_times": {"this_property": ["r²SCAN single point with band energies (15 atoms, 36 k-points, bands at 24 k-points): 14 s on 4 vCPUs (Intel Xeon).", "r²SCAN single point with band energies, 5 runs (15 atoms, 36 k-points): from 8 s (bands at 125 k-points) to 25 s (bands at 320 k-points) on 16 vCPUs, summing to 63 s.", "BoltzTraP2, band interpolation and Boltzmann transport (15 atoms, 5 bands, 439 irreducible k-points): 7 s on 4 vCPUs (AMD EPYC).", "Together these used 18 vCPU-minutes."]}}